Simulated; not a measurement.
{"formula": "Hg2Mo2O7", "space_group": "P-1", "property": "infrared spectrum", "method": {"name": "r²SCAN, from the harmonic vibrations at Γ and the Born charges", "program": "dft", "known_error": "In our tests of r²SCAN on 200 measured infrared and Raman lines of 41 crystals, half of the frequencies were within 1.6% and nine in ten within 7%, soft ones worst, but no intensity was compared with a measurement."}, "notes": ["By symmetry, the optical modes are 33Ag, seen in Raman spectra alone; and 30Au, seen in infrared spectra alone.", "Only a few kinds of bond are examined in naming a mode's motion, so it may also stretch others.", "The lines are at their harmonic, transverse frequencies. Stability away from Γ wasn't calculated. Intensities are areas, averaged over directions and for a mole of the formula as it's written. A relative one has the largest as 100, and is null where symmetry forbids the line. Only the main shares of the kinetic energy are given.", "The values leave out spin–orbit coupling.", "The remaining notes are on the crystal's structure and ground state.", "The gap in r²SCAN is typically 20 to 30% too narrow, by our tests."], "values": {"infrared_active_lines": 30, "strongest_line_cm-1": 534, "its_intensity_km_per_mol": 5208, "total_intensity_km_per_mol": 14297, "highest_polar_longitudinal_frequency_cm-1": 972, "lines": [{"frequency_cm-1": 35, "symmetry": "Ag", "relative_intensity": null, "raman_active": true, "kinetic_energy": "Hg 86%"}, {"frequency_cm-1": 44, "symmetry": "Au", "relative_intensity": 0, "raman_active": false, "kinetic_energy": "Hg 44%, Mo 36%, O 20%", "motion": "shifts Mo₂O₇ groups"}, {"frequency_cm-1": 44, "symmetry": "Ag", "relative_intensity": null, "raman_active": true, "kinetic_energy": "Hg 94%"}, {"frequency_cm-1": 51, "symmetry": "Au", "relative_intensity": 0, "raman_active": false, "kinetic_energy": "Hg 90%"}, {"frequency_cm-1": 58, "symmetry": "Ag", "relative_intensity": null, "raman_active": true, "kinetic_energy": "Hg 98%"}, {"frequency_cm-1": 62, "symmetry": "Ag", "relative_intensity": null, "raman_active": true, "kinetic_energy": "Hg 96%"}, {"frequency_cm-1": 62, "symmetry": "Au", "relative_intensity": 0, "raman_active": false, "kinetic_energy": "Hg 97%"}, {"frequency_cm-1": 69, "symmetry": "Ag", "relative_intensity": null, "raman_active": true, "kinetic_energy": "Hg 62%, O 19%, Mo 19%"}, {"frequency_cm-1": 69, "symmetry": "Au", "relative_intensity": 0, "raman_active": false, "kinetic_energy": "Hg 44%, Mo 35%, O 22%"}, {"frequency_cm-1": 73, "symmetry": "Ag", "relative_intensity": null, "raman_active": true, "kinetic_energy": "O 59%, Hg 29%"}, {"frequency_cm-1": 95, "symmetry": "Ag", "relative_intensity": null, "raman_active": true, "kinetic_energy": "O 58%, Mo 22%, Hg 20%", "motion": "bends Mo₂O₇ groups"}, {"frequency_cm-1": 101, "symmetry": "Au", "relative_intensity": 0, "raman_active": false, "kinetic_energy": "O 65%, Mo 22%", "motion": "turns Mo₂O₇ groups"}, {"frequency_cm-1": 113, "symmetry": "Au", "relative_intensity": 4, "raman_active": false, "kinetic_energy": "O 56%, Hg 25%, Mo 19%"}, {"frequency_cm-1": 118, "symmetry": "Ag", "relative_intensity": null, "raman_active": true, "kinetic_energy": "O 50%, Mo 48%", "motion": "turns Mo₂O₇ groups"}, {"frequency_cm-1": 135, "symmetry": "Ag", "relative_intensity": null, "raman_active": true, "kinetic_energy": "Mo 51%, O 48%", "motion": "shifts Mo₂O₇ groups"}, {"frequency_cm-1": 148, "symmetry": "Ag", "relative_intensity": null, "raman_active": true, "kinetic_energy": "O 56%, Mo 40%"}, {"frequency_cm-1": 153, "symmetry": "Au", "relative_intensity": 0, "raman_active": false, "kinetic_energy": "O 53%, Mo 44%", "motion": "turns Mo₂O₇ groups"}, {"frequency_cm-1": 156, "symmetry": "Au", "relative_intensity": 0, "raman_active": false, "kinetic_energy": "O 53%, Mo 28%, Hg 19%"}, {"frequency_cm-1": 166, "symmetry": "Ag", "relative_intensity": null, "raman_active": true, "kinetic_energy": "Mo 54%, O 41%"}, {"frequency_cm-1": 169, "symmetry": "Au", "relative_intensity": 0, "raman_active": false, "kinetic_energy": "O 55%, Mo 23%, Hg 22%"}, {"frequency_cm-1": 189, "symmetry": "Ag", "relative_intensity": null, "raman_active": true, "kinetic_energy": "Hg 72%, O 23%"}, {"frequency_cm-1": 195, "symmetry": "Au", "relative_intensity": 0, "raman_active": false, "kinetic_energy": "Hg 49%, Mo 28%, O 23%"}, {"frequency_cm-1": 202, "symmetry": "Ag", "relative_intensity": null, "raman_active": true, "kinetic_energy": "O 54%, Mo 40%", "motion": "bends Mo₂O₇ groups"}, {"frequency_cm-1": 211, "symmetry": "Au", "relative_intensity": 0, "raman_active": false, "kinetic_energy": "O 74%, Mo 23%", "motion": "bends Mo₂O₇ groups"}, {"frequency_cm-1": 214, "symmetry": "Ag", "relative_intensity": null, "raman_active": true, "kinetic_energy": "Mo 56%, O 36%"}, {"frequency_cm-1": 236, "symmetry": "Ag", "relative_intensity": null, "raman_active": true, "kinetic_energy": "O 68%, Mo 30%"}, {"frequency_cm-1": 242, "symmetry": "Au", "relative_intensity": 2, "raman_active": false, "kinetic_energy": "O 93%", "motion": "bends Mo₂O₇ groups"}, {"frequency_cm-1": 243, "symmetry": "Ag", "relative_intensity": null, "raman_active": true, "kinetic_energy": "O 79%, Mo 18%"}, {"frequency_cm-1": 252, "symmetry": "Au", "relative_intensity": 2, "raman_active": false, "kinetic_energy": "O 74%, Mo 23%", "motion": "bends Mo₂O₇ groups"}, {"frequency_cm-1": 269, "symmetry": "Ag", "relative_intensity": null, "raman_active": true, "kinetic_energy": "O 77%, Mo 22%", "motion": "bends Mo₂O₇ groups"}, {"frequency_cm-1": 277, "symmetry": "Au", "relative_intensity": 13, "raman_active": false, "kinetic_energy": "O 79%, Mo 19%", "motion": "bends Mo₂O₇ groups"}, {"frequency_cm-1": 288, "symmetry": "Au", "relative_intensity": 1, "raman_active": false, "kinetic_energy": "O 79%, Mo 17%", "motion": "bends Mo₂O₇ groups"}, {"frequency_cm-1": 288, "symmetry": "Ag", "relative_intensity": null, "raman_active": true, "kinetic_energy": "O 91%", "motion": "bends Mo₂O₇ groups"}, {"frequency_cm-1": 304, "symmetry": "Ag", "relative_intensity": null, "raman_active": true, "kinetic_energy": "O 94%", "motion": "bends Mo₂O₇ groups"}, {"frequency_cm-1": 311, "symmetry": "Au", "relative_intensity": 4, "raman_active": false, "kinetic_energy": "O 88%", "motion": "bends Mo₂O₇ groups"}, {"frequency_cm-1": 323, "symmetry": "Au", "relative_intensity": 17, "raman_active": false, "kinetic_energy": "O 79%, Mo 20%", "motion": "bends Mo₂O₇ groups"}, {"frequency_cm-1": 332, "symmetry": "Ag", "relative_intensity": null, "raman_active": true, "kinetic_energy": "O 91%", "motion": "bends Mo₂O₇ groups"}, {"frequency_cm-1": 355, "symmetry": "Au", "relative_intensity": 3, "raman_active": false, "kinetic_energy": "O 87%", "motion": "bends Mo₂O₇ groups"}, {"frequency_cm-1": 361, "symmetry": "Ag", "relative_intensity": null, "raman_active": true, "kinetic_energy": "O 82%, Mo 18%", "motion": "bends Mo₂O₇ groups"}, {"frequency_cm-1": 364, "symmetry": "Au", "relative_intensity": 5, "raman_active": false, "kinetic_energy": "O 84%, Mo 16%", "motion": "bends Mo₂O₇ groups"}, {"frequency_cm-1": 375, "symmetry": "Au", "relative_intensity": 2, "raman_active": false, "kinetic_energy": "O 96%", "motion": "bends Mo₂O₇ groups"}, {"frequency_cm-1": 376, "symmetry": "Ag", "relative_intensity": null, "raman_active": true, "kinetic_energy": "O 94%", "motion": "bends Mo₂O₇ groups"}, {"frequency_cm-1": 389, "symmetry": "Ag", "relative_intensity": null, "raman_active": true, "kinetic_energy": "O 81%, Mo 19%", "motion": "bends Mo₂O₇ groups"}, {"frequency_cm-1": 394, "symmetry": "Au", "relative_intensity": 5, "raman_active": false, "kinetic_energy": "O 68%, Mo 31%", "motion": "bends Mo₂O₇ groups"}, {"frequency_cm-1": 421, "symmetry": "Ag", "relative_intensity": null, "raman_active": true, "kinetic_energy": "O 62%, Mo 38%", "motion": "stretches Mo–O"}, {"frequency_cm-1": 428, "symmetry": "Au", "relative_intensity": 8, "raman_active": false, "kinetic_energy": "O 82%, Mo 16%", "motion": "bends Mo₂O₇ groups"}, {"frequency_cm-1": 453, "symmetry": "Au", "relative_intensity": 3, "raman_active": false, "kinetic_energy": "O 87%", "motion": "bends Mo₂O₇ groups"}, {"frequency_cm-1": 460, "symmetry": "Ag", "relative_intensity": null, "raman_active": true, "kinetic_energy": "O 94%", "motion": "bends Mo₂O₇ groups"}, {"frequency_cm-1": 485, "symmetry": "Ag", "relative_intensity": null, "raman_active": true, "kinetic_energy": "O 97%", "motion": "bends Mo₂O₇ groups"}, {"frequency_cm-1": 534, "symmetry": "Au", "relative_intensity": 100, "raman_active": false, "kinetic_energy": "O 93%", "motion": "stretches Mo–O"}, {"frequency_cm-1": 611, "symmetry": "Ag", "relative_intensity": null, "raman_active": true, "kinetic_energy": "O 96%", "motion": "stretches Mo–O"}, {"frequency_cm-1": 650, "symmetry": "Au", "relative_intensity": 0, "raman_active": false, "kinetic_energy": "O 87%", "motion": "stretches Mo–O antisymmetrically"}, {"frequency_cm-1": 679, "symmetry": "Ag", "relative_intensity": null, "raman_active": true, "kinetic_energy": "O 94%", "motion": "stretches Mo–O antisymmetrically"}, {"frequency_cm-1": 714, "symmetry": "Ag", "relative_intensity": null, "raman_active": true, "kinetic_energy": "O 88%", "motion": "stretches Mo–O antisymmetrically"}, {"frequency_cm-1": 767, "symmetry": "Au", "relative_intensity": 43, "raman_active": false, "kinetic_energy": "O 91%", "motion": "stretches Mo–O antisymmetrically"}, {"frequency_cm-1": 797, "symmetry": "Ag", "relative_intensity": null, "raman_active": true, "kinetic_energy": "O 88%", "motion": "stretches Mo–O"}, {"frequency_cm-1": 801, "symmetry": "Au", "relative_intensity": 39, "raman_active": false, "kinetic_energy": "O 88%", "motion": "stretches Mo–O antisymmetrically"}, {"frequency_cm-1": 886, "symmetry": "Ag", "relative_intensity": null, "raman_active": true, "kinetic_energy": "O 81%, Mo 19%", "motion": "stretches Mo–O antisymmetrically"}, {"frequency_cm-1": 905, "symmetry": "Au", "relative_intensity": 0, "raman_active": false, "kinetic_energy": "O 81%, Mo 19%", "motion": "stretches Mo–O antisymmetrically"}, {"frequency_cm-1": 924, "symmetry": "Au", "relative_intensity": 20, "raman_active": false, "kinetic_energy": "O 93%", "motion": "stretches Mo–O"}, {"frequency_cm-1": 939, "symmetry": "Ag", "relative_intensity": null, "raman_active": true, "kinetic_energy": "O 88%", "motion": "stretches Mo–O"}, {"frequency_cm-1": 955, "symmetry": "Au", "relative_intensity": 0, "raman_active": false, "kinetic_energy": "O 92%", "motion": "stretches Mo–O"}, {"frequency_cm-1": 976, "symmetry": "Ag", "relative_intensity": null, "raman_active": true, "kinetic_energy": "O 94%", "motion": "stretches Mo–O"}]}, "structure": {"cell": {"a": 7.075, "b": 7.173, "c": 8.173, "alpha": 64.68, "beta": 66.87, "gamma": 67.11}, "sites": [["Hg", "2i", 0.1259, 0.3249, 0.3792], ["Hg", "2i", 0.3172, 0.173, 0.6335], ["Mo", "2i", 0.2004, 0.6219, 0.8787], ["Mo", "2i", 0.3098, 0.8728, 0.1367], ["O", "2i", 0.0344, 0.5, 0.8364], ["O", "2i", 0.0963, 0.0955, 0.1646], ["O", "2i", 0.2031, 0.7855, 0.0094], ["O", "2i", 0.2685, 0.6836, 0.3548], ["O", "2i", 0.3234, 0.7524, 0.6536], ["O", "2i", 0.3991, 0.3923, 0.9458], ["O", "2i", 0.4692, 0.0455, 0.8487]], "relaxed_in": "r²SCAN", "starting_structure": "a calculated one from the Materials Project"}, "ground_state": {"method": "r²SCAN", "program": "dft", "energy_above_hull_meV_per_atom": 0, "magnetic_order": "none"}, "notes_on_the_results": {"notes": ["The Born charges, as means over directions and each element's atoms, are 1.72 for Hg, 6.48 for Mo and −2.34 for O. A line's dipole needn't follow from the mean Born charges, since their principal values run from 1.00 to 2.91 for Hg, from 4.66 to 8.34 for Mo and from −7.11 to −0.66 for O."]}, "run_times": {"this_property": ["r²SCAN DFPT Γ-point phonons, permittivity and Born charges with their ground state (22 atoms, 48 k-points, further k-points of its own for the field's response): 3.6 min on 16 vCPUs (Intel Xeon)."]}}